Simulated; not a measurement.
{"formula": "Ag2AuIrCl8", "space_group": "P-1", "property": "magnetic ground state among collinear orders", "method": {"name": "r²SCAN+rVV10", "program": "dft", "known_error": "On oxides and halides that come out as metals without a U in our tests, it told rightly whether a magnet has a net moment or is an antiferromagnet in 25 of 44, and gave moments to 32 of 38 that have no magnetic order. Its competing phases and elements may have used any of our builds. Put on one zero, their energies agreed within 0.13 meV per atom in nine of ten, but about one magnetic run in fifty ended in another state."}, "notes": ["The values leave out spin–orbit coupling.", "The ground state's two gaps alone don't show whether spin–orbit coupling has inverted the bands.", "r²SCAN+rVV10 puts Cu's and Ag's filled d levels too high, so such a compound's gap is typically 1 to 2 eV too narrow, and can close."], "caution": "Some of these results are doubtful; see the notes after them.", "structure": {"cell": {"a": 6.125, "b": 6.52, "c": 7.642, "alpha": 73.81, "beta": 69.64, "gamma": 74.86}, "sites": [["Ag", "2i", 0.4496, 0.4102, 0.2836], ["Au", "1a", 0, 0, 0], ["Ir", "1b", 0, 0, 0.5], ["Cl", "2i", 0.2113, 0.0783, 0.6636], ["Cl", "2i", 0.2126, 0.6416, 0.5414], ["Cl", "2i", 0.1985, 0.6424, 0.0372], ["Cl", "2i", 0.2906, 0.0987, 0.2135]], "relaxed_in": "r²SCAN+rVV10", "starting_structure": "a calculated one from the Alexandria database"}, "values": {"magnetic_order": "none", "kind_of_order_is_decided_in_this_method": true, "net_moment_μB_per_formula_unit": 0.0}, "ground_state": {"method": "r²SCAN+rVV10", "program": "dft", "energy_above_hull_meV_per_atom": 24}, "notes_on_the_results": {"notes": ["The crystal's relaxation moved far from the starting structure.", "No lower state came from starting with parallel or opposed spins."]}}